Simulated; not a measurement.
{"formula": "ZnInTiF6", "space_group": "C2/c", "property": "effective masses", "method": {"name": "r²SCAN+U without spin–orbit coupling or phonons, as the bare bands' conductivity masses, averaged over each edge's carriers at 300 K", "program": "The DFT code and BoltzTraP2 26.3.1"}, "notes": ["A carrier's mass is the harmonic mean over directions.", "The distance to the next band is the least at one k-point, among the states within 0.1 eV of the edge.", "A density-of-states mass is that of one band with both spins which would hold as many carriers.", "Spin–orbit coupling on its heavy atoms can change the masses markedly.", "The moments are held in their order, which a real crystal may have lost at 300 K. Another order, even of nearly the same energy, can halve or double a heavy mass.", "Values are capped at 50 mₑ. A heavier mass is only rough, and the interpolation's noise can make it far too light.", "These masses can depend strongly on the U, and with the same U two codes differed by a quarter in one of our tests. Real carriers in such a crystal may hop as small polarons, which are left out.", "Coordinates of k are in the reciprocal axes of the conventional cell.", "The remaining notes are on the crystal's structure and ground state.", "In our tests on five chlorides and bromides, the gap in r²SCAN with a U was up to 1.5 eV too narrow. We have tested no fluoride, whose gap may be several eV too narrow.", "r²SCAN+U can choose the wrong magnetic order, or give one to a crystal that really has none.", "A U can give moments to a compound with one d electron that really has none, as it does the metal SrVO₃, and VO₂, whose ions really pair.", "With a U, an order of the d orbitals can distort a crystal far more than it really does."], "caution": "Some of these results are doubtful; see the notes after them.", "structure": {"cell": {"a": 5.43, "b": 9.421, "c": 11.662, "beta": 90.11}, "sites": [["Zn", "4e", 0, 0.3299, 0.25], ["In", "4a", 0, 0, 0], ["Ti", "4e", 0, 0.6647, 0.25], ["F", "8f", 0.1206, 0.4985, 0.6591], ["F", "8f", 0.1806, 0.1927, 0.6584], ["F", "8f", 0.1924, 0.1884, 0.156]], "relaxed_in": "r²SCAN+U (U = 1.4 eV on Ti)", "starting_structure": "a calculated one from the Alexandria database"}, "values": {"electron_mass_mₑ": "over 50", "electron_masses_by_direction_mₑ": {"at 3° from a": 45, "along b": "over 50", "at 3° from the normal to the ab plane": "over 50"}, "electron_density_of_states_mass_mₑ": 23, "effective_density_of_conduction_states_at_300_K_per_cm3": 2.7e+21, "conduction_bottom_at": "near k = (0.49, 0, −0.19)", "distance_to_the_next_conduction_band_of_its_spin_eV": 0.0, "distance_to_the_conduction_bottom_of_the_other_spin_eV": 0.6, "hole_mass_mₑ": 35, "hole_masses_by_direction_mₑ": {"along a": 14, "along b": "over 50", "along c": "over 50"}, "hole_density_of_states_mass_mₑ": 16, "effective_density_of_valence_states_at_300_K_per_cm3": 1.6e+21, "valence_top_at": "zone-boundary point k = (0.5, 0.5, 0)", "distance_to_the_next_valence_band_of_its_spin_eV": 0.0, "distance_to_the_valence_top_of_the_other_spin_eV": 1.45}, "ground_state": {"method": "r²SCAN+U", "program": "dft", "energy_above_hull_meV_per_atom": 56, "magnetic_order": "ferromagnetic", "kind_of_order_is_decided_in_this_method": false}, "notes_on_the_results": {"notes": ["The conduction band comes within 0.02 eV of its bottom at the zone-boundary point k = (0.5, 0.5, 0) too.", "Electrons, whose edge lies at a point near k = (0.49, 0, −0.19): 45.1 mₑ at 3° from a, 68 along b and 150 at 3° from the normal to the ab plane, with a harmonic mean of 69. Their band comes within 0.02 eV of that edge at the zone-boundary point k = (0.5, 0.5, 0), where the gap counts as direct. Their density-of-states mass, that of one band with both spins which would hold as many carriers as all their valleys do, is 22.8 mₑ. At the edge's own wavevector, the next band of its spin lies 0.02 eV higher. Among the states within 0.1 eV of the edge, that vertical distance falls to zero. The other spin's edge lies about 0.60 eV higher.", "Holes, whose edge lies at the zone-boundary point k = (0.5, 0.5, 0): 14.5 mₑ along a, 71 along b and 260 along c, with a harmonic mean of 34.6. Their density-of-states mass, that of one band with both spins which would hold as many carriers as all their valleys do, is 15.9 mₑ. At the edge's own wavevector, the next band of its spin lies 0.03 eV lower. Among the states within 0.1 eV of the edge, that vertical distance falls to zero. The other spin's edge lies about 1.45 eV lower.", "The remaining notes are on the crystal's structure and ground state.", "The crystal's relaxation began in space group P-31c with 18 atoms in the primitive cell, and didn't keep that symmetry.", "The magnetic order is undecided, since the lowest states are too close to rank with confidence."], "on_the_method": {"known_error": "We have no test on magnets or on bands as narrow as its electrons' and holes', whose masses depend strongly on the functional and the U, and whose real carriers often hop as small polarons."}}, "run_times": {"this_property": ["r²SCAN+U single point with band energies, 5 runs (18 atoms, 147 k-points, spin-polarised): from 13 s (bands at 55 k-points) to 49 s (bands at 320 k-points) on 16 vCPUs (AMD EPYC), summing to 2.4 min.", "BoltzTraP2, band interpolation and Boltzmann transport (18 atoms, 6 bands, 80 irreducible k-points): 3 s on 4 vCPUs (AMD EPYC).", "Together these used 39 vCPU-minutes."]}}